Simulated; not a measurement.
{"formula": "HgSbAs", "space_group": "R3m", "property": "surface energy and work function", "of": {"face": "(1 0 -1 7)", "terminations": ["As, with Sb at 0.41 Å beneath it as cut", "Hg, with Sb at 0.63 Å beneath it as cut"]}, "method": {"name": "r²SCAN+rVV10 on a slab", "program": "dft", "known_error": "In our r²SCAN tests, work functions were 0.2 eV too low on average and up to 0.7 (37 faces of 16 crystals), and five elements' mean surface energies within 21% of measurement; compounds' are untested."}, "notes": ["The surface stress is rough: in our test on one face of a metal, it went from 0.8 to 1.9 N/m with the mesh and the thickness.", "The cut breaks 10.1 Hg–As (3.31 Å), 5.0 Hg–Sb (3.53 Å) and 2.5 Sb–As (2.68 Å) bonds per nm², for the two new faces together.", "The slab's two sides differ, so its energy and stress are their means, and any pair of numbers is in the order of the terminations.", "The slab is bare and stoichiometric. A learned potential (PET-OMat) chose its cut and starting positions, from which r²SCAN+rVV10 relaxed it, with its middle held. A reconstruction may have been missed, and no other thickness was tried.", "The values leave out spin–orbit coupling."], "caution": "Some of these results are doubtful; see the notes after them.", "structure": {"cell": {"a": 3.864, "c": 19.985}, "sites": [["Hg", "3a", 0, 0, 0], ["Sb", "3a", 0, 0, 0.4699], ["As", "3a", 0, 0, 0.2113]], "relaxed_in": "r²SCAN+rVV10", "starting_structure": "a calculated one from the Alexandria database", "slab": {"atoms": 21, "thickness_A": 15.2, "surface_cell": {"a": 3.86, "b": 10.44, "gamma": 100.7}}}, "values": {"mean_surface_energy_J_per_m2": 0.41, "work_function_eV": [4.69, 4.75], "mean_tensile_surface_stress_averaged_over_directions_N_per_m": 0.3, "outer_atoms_move_out_from_slab_middle_A": [{"As": -0.24}, {"Hg": -0.78}]}, "ground_state": {"method": "r²SCAN+rVV10", "program": "dft", "energy_above_hull_meV_per_atom": 75, "magnetic_order": "none"}, "notes_on_the_results": {"notes": ["Relaxing moves Hg atoms by up to 1.4 Å, so the values are of a face that has rearranged, and may no longer end as it was cut.", "Another cut of this face, which the learned potential puts about as low or lower, wasn't calculated to the end or failed a check.", "The remaining notes are on the crystal's structure and ground state.", "The crystal's strongest bonds, judged by their lengths, formed layers before its relaxation, and now form a three-dimensional network."]}, "run_times": {"this_property": ["The learned potential PET-OMat, first guess at the structure, which DFT may not use (3 atoms): 19 s on 4 vCPUs (AMD EPYC).", "The learned potential PET-OMat, screening and relaxations of candidate slabs, 3 runs (at most 112 atoms): from 52 s (1 face) to 2.3 min (12 faces) on 16 vCPUs (AMD EPYC), summing to 4.3 min.", "r²SCAN+rVV10 relaxation in a fixed cell, 2 runs (6 atoms, 100 k-points, cell with vacuum): 22 s (6 steps) and 22 s (5 steps) on 4 vCPUs (AMD EPYC).", "r²SCAN+rVV10 relaxation in a fixed cell, 4 runs (cell with vacuum): from 3.7 min (21 atoms, 40 k-points, 14 steps) to 4.3 min (21 atoms, 40 k-points, 16 steps) on 16 vCPUs (AMD EPYC), summing to 16 min.", "r²SCAN+rVV10 single point, 4 runs: from 14 s (6 atoms, 196 k-points, cell with vacuum) to 85 s (3 atoms, 2,520 k-points) on 4 vCPUs (AMD EPYC), summing to 2.5 min.", "r²SCAN+rVV10 single point, 5 runs: from 26 s (3 atoms, 2,660 k-points) to 95 s (21 atoms, 84 k-points, cell with vacuum) on 16 vCPUs (AMD EPYC), summing to 6.6 min.", "r²SCAN+rVV10 single point with band energies, 2 runs (6 atoms, 196 k-points, bands at 16 k-points, cell with vacuum): 21 s each on 4 vCPUs (AMD EPYC).", "Together these used 7.4 vCPU-hours.", "These runs were for 6 cuts of its faces together."]}}